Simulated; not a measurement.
{"formula": "Y5Rh3", "space_group": "P4/ncc", "property": "orbital make-up of the electronic states", "method": {"name": "r²SCAN, with Löwdin's projections of the states", "program": "our DFT code", "known_error": "In our tests on 61 crystals, our DFT code and VASP agreed within 0.05 eV on a centre and 1 point on a share nine times in ten, but another choice of orbitals often changes a share by 10 to 60% of itself, and typically moves a centre by 0.1 eV, or by 0.3 for an early metal's d and 0.7 for a metal's p."}, "notes": ["Our DFT code projects the states on free atoms' orbitals, made orthogonal by Löwdin's method, and our own script averages over energy, so counts and shares are approximate.", "A shell's centre is the mean energy of the middle 80% of its filled states, over all its element's atoms, and its marks are the means around their 10% and 90% points. Its count includes its share of the bonds, so a formally empty shell has one too.", "Energies are from the Fermi level, and states are counted down to −12 eV, or −17 for Y 4d. A shell may have gaps between its marks, so its centre is a mean and needn't be a level. Weight in a distant band can pull a mark far out, and the centre too.", "Densities of states are of both spins, and are converged to about 5%, except beside narrow peaks and in dips. Those at the Fermi level are averaged over about 0.1 eV, so beside a steep edge they take in its tail.", "The rest of the states lies in shells that aren't named, such as most elements' outer s, or in no orbital, as between the atoms. Most metals' empty p shells aren't projected on, so their neighbours' counts and shares take in part of that weight.", "The d shell of Y is wide enough to take in part of the neighbours' states, so its weight in the filled states and at the Fermi level can be too high."], "caution": "The crystal's structure or ground state is in some doubt; see the notes after the results.", "structure": {"origin_choice": 2, "cell": {"a": 10.897, "c": 6.374}, "sites": [["Y", "4b", 0.75, 0.25, 0], ["Y", "16g", 0.0417, 0.1603, 0.1135], ["Rh", "4c", 0.25, 0.25, 0.3648], ["Rh", "8f", 0.0963, 0.9037, 0.25]], "relaxed_in": "r²SCAN", "starting_structure": "a calculated one from the Alexandria database"}, "values": {"filled_shells": {"Y 4d": {"electrons_per_atom": 1.9, "centre_eV": -2.14, "lower_mark_eV": -3.4, "upper_mark_eV": -0.4}, "Rh 4d": {"electrons_per_atom": 8.5, "centre_eV": -2.6, "lower_mark_eV": -3.4, "upper_mark_eV": -1.9}}, "states_at_the_fermi_level_per_eV_per_atom": 0.67, "mean_states_per_eV_per_atom_in_ranges_from_the_fermi_level": {"−1.5 to 0 eV": 0.51, "−0.3 to 0 eV": 0.54, "0 to 0.3 eV": 0.91, "0 to 1.5 eV": 0.96}, "shares_at_the_fermi_level_percent": {"Y 4d": 69, "Rh 4d": 12, "the rest": 18}, "states_at_the_fermi_level_per_eV_per_atom_of_its_element": {"Y 4d": 0.74, "Rh 4d": 0.22}}, "ground_state": {"method": "r²SCAN", "program": "our DFT code", "energy_above_hull_meV_per_atom": 0, "magnetic_order": "none"}, "notes_on_the_results": {"notes": ["Within 1.5 eV of the Fermi level the density of states, per eV and atom and averaged over about 0.1 eV, is highest (1.24) at +1.20 eV. Within 1.5 eV of the Fermi level it is lowest (0.37) at the lower end of that range.", "The remaining notes are on the crystal's structure and ground state.", "Learned potentials relaxed some other structures of this formula and put them higher, and DFT didn't calculate them, so one may still be lower."]}, "run_times": {"this_property": ["Our DFT code, r²SCAN single point with density of states (32 atoms, 96 k-points, 396-point k-mesh for the density of states): 2.8 min on 16 vCPUs (Intel Xeon)."]}}